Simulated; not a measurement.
{"material": "A free film of cubic (Fm-3m) ZrO2 with (111) faces, 3 layers of cations thick, at its crystal's own lattice, bare", "series": ["A free film of ZrO2 with faces that come from the fluorite cube's {111}, 3 layers of cations thick, at its crystal's own lattice, bare. What changes is the phase and its face.", "A free film of cubic (Fm-3m) ZrO2 with (111) faces, at its crystal's own lattice, bare. What changes is the thickness.", "A free film of a compound in the phase cubic (Fm-3m) with (111) faces, 3 layers of cations thick, at its crystal's own lattice, bare. What changes is the compound."], "method": "Plane-wave PAW DFT in VASP 6.6.1, with static nuclei and a 600 eV cutoff, on a neutral periodic film of Zr12O24 with 14 Å of vacuum and a dipole correction. It was cut from the crystal's r²SCAN+rVV10 structure (indexed on a cell of 5.080, 5.080 and 5.080 Å at 90.0°, 90.0° and 90.0°), with a face of 7.184 × 7.184 Å at 60.0°. Energies are on a 1×2 k-mesh that is shifted off Γ. Levels are on a 2×2 one with Γ, which can miss a band's edge, and so are HSE06's energies, as differences from r²SCAN+rVV10's. One-shot HSE06 is HSE06's energy and levels on r²SCAN+rVV10's orbitals, without self-consistency. There is no vibrational energy, substrate or electrode. The learned potential PET-MAD, with an electrostatic term of ours, relaxed 242 arrangements of a face on 1 cut between the layers of cations, with the inside held, and then 16 whole films. With its steps, r²SCAN+rVV10 relaxed 3 structures, and this is the lowest that keeps the phase. The others ended -0.23 and -0.23 eV from it. No larger cell was searched, and no other phase unless the film fell into it. It was held to the symmetry that it was cut with. The other functionals' values are single points on that structure and on its crystal's. By our own marks, a film keeps its phase if at most a twentieth of its middle layers' bonds break, as few are new, and as vectors they lie within 0.11 Å of the crystal's on average. A bond that moves by over 1.2 Å counts as broken.", "known_errors": ["r²SCAN+rVV10's bare surface energies, as means over Wulff shapes, against 17 measured on oxides, nearly all by calorimetry on powders: 28% off on average (our mark is 25%), and 7 are too large in size; the changes between them are 79% off (mark 50%), and 37 of 49 go the right way. This missed our marks. The measurements disagree too: monoclinic ZrO2 has 3.45 J/m² by its heat of solution (Radha et al., 2009), and 1.93 by that of adsorbing water (Drazin and Castro, 2015).", "r²SCAN+rVV10's shifts of the outer atoms, against 18 from diffraction on TiO2, Al2O3, MgO and ZnO: 64% off on average (our mark is 40%), and 12 are too large in size; 16 of 18 have the right sign. This missed our marks.", "The crystals' ionisation energies in HSE06, one-shot or self-consistent, against 9 from photoemission on oxides and GaN: 7% off on average (our mark is 10%), and 3 are too large in size; the changes between them are 71% off (mark 50%), and 24 of 27 go the right way. This missed our marks.", "A search with twice the effort, from another seed, found a lower form, by over 0.02 J/m², in 0 of 40 bare films that keep their phase. The largest gain was 0.00 J/m², or 0% of their mean surface energy.", "The records give the forms so found, but a film with no such start may have missed as much.", "In PBEsol, Quantum ESPRESSO's energies for each area differ from VASP's by 1.1% on average, in 82 of our bare films.", "On average over the 319 of our bare ZrO2 films that had both, one-shot HSE06 differs from self-consistent HSE06 by 0.2% in the energy for each area, +0.05 eV (+0.6%) in the ionisation energy and +0.12 eV (+2.4%) in the gap."], "thickness_at_the_crystal's_density_nm": 0.88, "r²SCAN+rVV10_phase": "Of the 64 bonds that its middle has as cut, it has broken 0, and it has made 0 new. As vectors they lie 0.01 Å from the crystal's. The coordination there is 8.0. So it keeps its phase, but only while its symmetry is held. Without its symmetry, the lowest film that was found lies 0.23 eV a cell (20 meV per cation) lower in r²SCAN+rVV10, at the same lattice. Of the 64 bonds that that one's middle has as cut, it has broken 0, and it has made 0 new. As vectors they lie 0.19 Å from the crystal's. The coordination there is 7.4. So it has left its phase, as it was cut. Of the compound's crystals that we calculated, each turned and strained to fit, the nearest to its middle is tetragonal (P4₂/nmc), with the atoms a root-mean-square 0.07 Å off, and the next is cubic P-43m (the rhombohedral R3m phase before any strain), at 0.14 Å.", "energies": {"about": "The film's energy over that of its crystal, for the area of its two faces, so it's their mean.", "surface_energy_J_per_m2": {"r²SCAN+rVV10": 1.275, "r²SCAN": 1.043, "PBEsol": 1.03, "LDA": 1.277, "one-shot HSE06": 0.976, "HSE06": 0.977, "spread_as_percent_of_the_main_value": 24}, "the_compound's_usual_phase": "monoclinic (P2₁/c)", "the_film's_energy_over_that_phase's_crystal_meV_per_cation": {"r²SCAN+rVV10": 730.7, "r²SCAN": 652.4, "PBEsol": 622.2, "LDA": 688.8, "one-shot HSE06": 628.0, "HSE06": 624.1}, "its_own_crystal's_part_of_that_meV_per_cation": {"r²SCAN+rVV10": 138.1, "r²SCAN": 167.6, "PBEsol": 143.3, "LDA": 94.9, "one-shot HSE06": 174.4, "HSE06": 169.9}}, "r²SCAN+rVV10_stress": {"about": "The film's stress beyond its crystal's, as the mean of its two faces. It's positive where a face would shrink, and x is along the cell's first axis.", "surface_stress_N_per_m": {"xx": 5.65, "yy": 5.64, "xy": -0.01}}, "levels_eV": {"the_top's_vacuum_over_the_bottom's": {"r²SCAN+rVV10": 0.0, "r²SCAN": 0.0, "PBEsol": 0.0, "LDA": 0.0, "HSE06": 0.0}, "about_the_edges": "Against the vacuum beside each face. The film's own edges are its last filled and first empty levels, wherever in the film they lie. The crystal's edges are those of the bulk, placed by the mean potential at the middle layers' cations, so they leave out surface states and confinement.", "the_film's_own_edges": {"r²SCAN+rVV10": {"top": {"ionisation_energy": 7.2, "electron_affinity": 3.04}, "bottom": {"ionisation_energy": 7.2, "electron_affinity": 3.04}, "gap": 4.16}, "one-shot HSE06": {"top": {"ionisation_energy": 7.91, "electron_affinity": 2.55}, "bottom": {"ionisation_energy": 7.91, "electron_affinity": 2.55}, "gap": 5.37}, "HSE06": {"top": {"ionisation_energy": 7.86, "electron_affinity": 2.6}, "bottom": {"ionisation_energy": 7.86, "electron_affinity": 2.6}, "gap": 5.26}}, "the_crystal's_edges": {"r²SCAN+rVV10": {"top": {"ionisation_energy": 7.14, "electron_affinity": 3.26}, "bottom": {"ionisation_energy": 7.14, "electron_affinity": 3.26}, "gap": 3.88}, "one-shot HSE06": {"top": {"ionisation_energy": 7.84, "electron_affinity": 2.76}, "bottom": {"ionisation_energy": 7.84, "electron_affinity": 2.76}, "gap": 5.08}, "HSE06": {"top": {"ionisation_energy": 7.8, "electron_affinity": 2.82}, "bottom": {"ionisation_energy": 7.8, "electron_affinity": 2.82}, "gap": 4.99}}}, "r²SCAN+rVV10_structure": {"about": "Coordinations are Hoppe's effective ones, with their weighted bond lengths. An anion's charge is Bader's, with its hydrogens'. A face's anions are those down to 1.2 Å under its outer layer of cations.", "space_group_within_0.05_A": "P-3m1", "its_cut_leaves_two_like_faces": true, "the_crystal": {"coordination": 8.0, "bond_A": 2.2, "bader_charge_e": 2.72, "anions": ["8 O on 4 cations at 2.20 Å, -1.36 e"]}, "layers_of_cations_from_the_top": {"coordination": [7.0, 8.0, 7.0], "bond_A": [2.2, 2.192, 2.2], "bader_charge_e": [2.69, 2.72, 2.69]}, "spacings_between_them_A": [2.897, 2.897], "their_changes_from_the_crystal's_percent": [-1.2, -1.2], "each_face's_anions_and_any_foreign_ones_inside": {"top": ["4 O on 3 cations at 2.22 Å, -1.35 e", "4 O on 4 cations at 2.19 Å, -1.36 e"], "bottom": ["4 O on 3 cations at 2.22 Å, -1.35 e", "4 O on 4 cations at 2.19 Å, -1.36 e"]}, "cell_A": [[7.184, 0.0, 0.0], [3.592, 6.221, 0.0], [0.0, 0.0, 21.4]], "fractional_positions": {"O": "0.8333 0.8333 0.6722; 0.3333 0.3333 0.6722; 0.8333 0.3333 0.6722; 0.3333 0.8333 0.6722; 0.0000 0.0000 0.6010; 0.5000 0.5000 0.6010; 0.5000 0.0000 0.6010; 0.0000 0.5000 0.6010; 0.1667 0.1667 0.5347; 0.6667 0.6667 0.5347; 0.1667 0.6667 0.5347; 0.6667 0.1667 0.5347; 0.3333 0.3333 0.4653; 0.8333 0.8333 0.4653; 0.8333 0.3333 0.4653; 0.3333 0.8333 0.4653; 0.5000 0.5000 0.3990; 0.0000 0.0000 0.3990; 0.5000 0.0000 0.3990; 0.0000 0.5000 0.3990; 0.1667 0.1667 0.3278; 0.6667 0.6667 0.3278; 0.1667 0.6667 0.3278; 0.6667 0.1667 0.3278", "Zr": "0.6667 0.6667 0.6354; 0.6667 0.1667 0.6354; 0.1667 0.6667 0.6354; 0.1667 0.1667 0.6354; 0.0000 0.0000 0.5000; 0.0000 0.5000 0.5000; 0.5000 0.0000 0.5000; 0.5000 0.5000 0.5000; 0.3333 0.3333 0.3646; 0.3333 0.8333 0.3646; 0.8333 0.3333 0.3646; 0.8333 0.8333 0.3646"}}, "run_times": ["a crystal's r²SCAN+rVV10 relaxation in VASP, with steps from PET-MAD, 2 runs (12 atoms): 330 to 446 s each on 8 vCPUs (Intel Xeon).", "a search of the faces with the learned potential PET-MAD, 2 runs (36 atoms): 256 to 333 s each on 16 vCPUs (AMD EPYC, Intel Xeon).", "a film's r²SCAN+rVV10 relaxation in VASP, with steps from PET-MAD, 3 runs (36 atoms): 403 to 836 s each on 16 vCPUs (AMD EPYC, Intel Xeon).", "a film's single points in VASP, in r²SCAN+rVV10, r²SCAN, PBEsol and the LDA, with Bader's charges by critic2 (36 atoms): 644 s on 16 vCPUs (AMD EPYC).", "a film's one-shot HSE06 single point in VASP, after one in r²SCAN+rVV10 (36 atoms): 415 s on 16 vCPUs (AMD EPYC).", "a film's HSE06 single point in VASP, after one in r²SCAN+rVV10 (36 atoms): 2,130 s on 32 vCPUs (Intel Xeon).", "a crystal's single points in VASP, in r²SCAN+rVV10, r²SCAN, PBEsol and the LDA, with Bader's charges by critic2, 2 runs (12 atoms): 271 to 314 s each on 8 vCPUs (AMD EPYC).", "a crystal's one-shot HSE06 single point in VASP, after one in r²SCAN+rVV10, 3 runs (12 atoms): 185 to 311 s each on 8 vCPUs (AMD EPYC).", "a crystal's HSE06 single point in VASP, after one in r²SCAN+rVV10, 3 runs (12 atoms): 572 to 1,685 s each on 32 vCPUs (AMD EPYC, Intel Xeon).", "a crystal's r²SCAN+rVV10 relaxation in VASP, with steps from PET-MAD, 10 runs (12 to 24 atoms): 274 to 1,537 s each on 16 vCPUs (AMD EPYC, Intel Xeon).", "a crystal's single points in VASP, in r²SCAN+rVV10, r²SCAN, PBEsol and the LDA, with Bader's charges by critic2 (12 atoms): 179 s on 16 vCPUs (AMD EPYC)."]}